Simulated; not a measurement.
{"formula": "Ba3BiTe2O9", "space_group": "P-3m1", "property": "relaxed structure and formation energy", "method": {"name": "r²SCAN", "program": "dft", "known_error": "On oxides and halides in our tests, it missed measured formation enthalpies by 0.07 eV per atom and volumes by 1% on average. Its competing phases and elements may have used any of our builds. Put on one zero, their energies agreed within 0.13 meV per atom in nine of ten, but about one magnetic run in fifty ended in another state."}, "notes": ["A learned potential took the relaxation's first steps, and DFT finished it. No distortion of lower symmetry was looked for, except any that an order of spins or orbitals brings, so the crystal may be unstable against one.", "The values with spin–orbit coupling rest on a further run, with no atom moved. All the others leave it out. In our tests on four compounds of Pb, formation energies lay 0.12 eV per atom below measured enthalpies on average without the coupling, and 0.03 below with it.", "The hull is built from a list of measured and predicted phases of these elements, in the same method. Most of those were relaxed by a learned potential and then loosely by DFT, which in a few left the potential's cell as it was.", "Without spin–orbit coupling, which lowers free atoms of Tl, Pb, Bi and Po, the cohesive energy is too high.", "The states at the Fermi level are averaged over about 0.1 eV.", "A label such as Ba1 counts that element's sites, in the structure's order.", "The formation energy is relative to bcc Ba, rhombohedral Bi, trigonal Te and O₂ molecules.", "Our list of phases has no other structure of this formula, so none was compared."], "values": {"formation_energy_eV_per_atom": -1.965, "energy_above_hull_meV_per_atom": 133, "cohesive_energy_eV_per_atom": 4.53, "band_gap_eV": 0.0, "states_at_fermi_level_per_eV_per_atom": 0.1, "unenhanced_sommerfeld_coefficient_mJ_per_K2_per_mol_of_atoms": 0.24, "density_g_per_cm3": 6.95, "volume_Å3_per_atom": 16.25, "magnetic_order": "none", "formation_energy_with_spin_orbit_eV_per_atom": -1.925, "band_gap_with_spin_orbit_eV": 0.0, "states_at_fermi_level_with_spin_orbit_per_eV_per_atom": 0.14, "dimensions_of_bonding": 3, "is_polar": false, "nearest_neighbours_Å": {"Te–O": 2.03, "Bi–O": 2.3, "Ba–O": 2.99}, "neighbours": {"Ba1": "12 O (6 at 3.06 and 6 at 3.07 Å) [BaO₁₂ cuboctahedron]", "Ba2": "12 O (3 at 2.99, 6 at 3.07 and 3 at 3.13 Å) [BaO₁₂ cuboctahedron]", "Bi": "6 O at 2.30 Å [BiO₆ octahedron]", "Te": "6 O (3 at 2.03 and 3 at 2.17 Å) [TeO₆ octahedron]", "O1": "2 Te at 2.17 Å (180° apart) and 4 Ba (2 at 2.99 and 2 at 3.06 Å)", "O2": "1 Te at 2.03 Å, 1 Bi at 2.30 Å (Te–O–Bi 180°) and 4 Ba (3 at 3.07 and 1 at 3.13 Å)"}, "shortest_distances_of_other_pairs_Å": {"Ba–Bi": 3.75}, "lowest_mixture_of_other_formulas": [{"formula": "BaTeO3", "space_group": "P2_1/m", "share_of_atoms": 0.5, "formation_energy_eV_per_atom": -2.097, "structure_is_from": "the Materials Project"}, {"formula": "Ba3Bi2TeO9", "space_group": "P-3c1", "share_of_atoms": 0.5, "formation_energy_eV_per_atom": -2.099, "structure_is_from": "the Materials Project"}], "energy_above_that_mixture_meV_per_atom": 133}, "structure": {"cell": {"a": 6.127, "c": 7.498}, "sites": [["Ba", "1a", 0, 0, 0], ["Ba", "2d", "1/3", "2/3", 0.322], ["Bi", "1b", 0, 0, 0.5], ["Te", "2d", "1/3", "2/3", 0.8323], ["O", "3e", 0.5, 0, 0], ["O", "6i", 0.1773, 0.8227, 0.6768]], "relaxed_in": "r²SCAN", "before_relaxation": {"source": "a calculated one from the Alexandria database", "space_group": "P-3m1", "cell": {"a": 6.179, "c": 7.577}, "sites": [["Ba", "1a", 0, 0, 0], ["Ba", "2d", "1/3", "2/3", 0.3228], ["Bi", "1b", 0, 0, 0.5], ["Te", "2d", "1/3", "2/3", 0.833], ["O", "3e", 0.5, 0, 0], ["O", "6i", 0.1767, 0.8233, 0.6774]]}}, "notes_on_the_results": {"notes": ["Through its 12 O, Ba1 shares faces with 6 Ba, 2 Bi and 6 Te, and corners with 12 Ba. Through its 12 O, Ba2 shares faces with 6 Ba, 3 Bi and 5 Te, and corners with 12 Ba. Through its 6 O, Bi shares faces with 8 Ba, and corners with 6 Te. Through its 6 O, Te shares faces with 8 Ba, and corners with 3 Bi and 3 Te (Te–O–Te 180°).", "No moments survive from a start with parallel spins."]}, "run_times": {"relaxation_and_ground_state": ["The learned potential PET-MAD, first guess at the structure, which DFT may not use (15 atoms): 9 s on 4 vCPUs (AMD EPYC).", "r²SCAN single point, 3 runs (15 atoms): from 14 s (36 k-points, spin-polarised) to 18 s (100 k-points, spin-polarised, light settings) on 4 vCPUs (Intel Xeon), summing to 46 s.", "r²SCAN single point (15 atoms, 448 k-points): 8 s on 16 vCPUs (AMD EPYC).", "r²SCAN relaxation (15 atoms, 144 k-points, 5 steps): 8 s on 16 vCPUs (AMD EPYC).", "r²SCAN single point with band energies (15 atoms, 243 k-points, bands at 117 k-points): 8 s on 16 vCPUs (AMD EPYC).", "r²SCAN single point with density of states (15 atoms, 100 k-points, 800-point k-mesh for the density of states): 12 s on 16 vCPUs (Intel Xeon).", "r²SCAN+SOC single point with density of states (15 atoms, 100 k-points, 800-point k-mesh for the density of states): 42 s on 16 vCPUs (Intel Xeon).", "Together these used 24 vCPU-minutes."]}}